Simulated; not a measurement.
{"material": "amorphous Al₈₀Ca₂₀ oxynitride with 41% N", "family": "silicate glasses and oxynitrides", "design": {"base": "Al", "second": "Ca", "second_percent": 20, "third": null, "third_percent": 0, "fourth": null, "fourth_percent": 0, "nitrogen": 41}, "nominal_atomic_percent": {"Al": 37.01, "Ca": 9.25, "N": 22.03, "O": 31.71}, "method": "One cell of this glass, which learned potentials quenched from the melt and DFT then relaxed. One cell's values scatter about the glass's. Springs kept the hot anions from pairing. So fast a quench leaves more disorder than a real glass has, and the composition may really crystallise or unmix. VASP then calculated the cells in r²SCAN+rVV10 at one k-point, without spin. A learned potential proposes how the ions follow a strain or a field, and directions in which it slides are pinned. That can leave one cell's modulus a fifth too high. The moduli are Voigt's averages, an upper bound. Neighbours are counted within 1.32 times the cation's usual distance to its three nearest anions, and their means are over the cations. The mean bond length averages each kind of bond's median. The formation energy is from the elements' crystals and molecules, with no correction. The electrons' responses are plain r²SCAN's. The spectrum is of independent electrons on a finer mesh, with the empty bands raised by HSE06's shift. Tauc's line is fitted where α is 30,000 to 200,000 per cm, and no gap is given where it ends well below the cells' lowest transitions. The index is at 633 nm, from ε∞ in a finite field, with that spectrum's dispersion.", "check_against_measurements": {"summary": "Against measurements on dense films and bulk glasses of oxides and oxynitrides, this method's mean error, and its root-mean-square error in a change, were: density 1% low and 5% (45 cases); Young's modulus 18% low and 21% (29 cases); index 1% high and 3% (34 cases); dielectric constant κ 3% low and 37% (76 cases); Tauc gap 13% low and 23% (31 cases, and 1 with no value). Over amorphous materials of all sorts, they were 1% high and 2% for 50 bond lengths, and 1% high and 13% for 53 coordination numbers. No formation energy or thermal conductivity was compared.", "properties": {"density": {"bar": "met", "least_change_taken_as_resolved": "12%"}, "Young's modulus": {"bar": "missed, with an error in a change of 21% (23% among films), against a bar of 11% and 64% for predicting no change", "least_change_taken_as_resolved": "26%"}, "refractive index": {"bar": "missed, with an error in a change of 4.1% among films, against a bar of 3.5% and 19% for predicting no change", "least_change_taken_as_resolved": "7%"}, "dielectric constant κ": {"bar": "missed, with an error in a change of 37% (45% among films), against a bar of 15% and 90% for predicting no change", "least_change_taken_as_resolved": "45%"}, "Tauc gap": {"bar": "missed, with an error in a change of 23%, against a bar of 9% and 39% for predicting no change", "least_change_taken_as_resolved": "26%"}, "mean bond length": {"bar": "missed, with an error in a change of 2.7% among films, against a bar of 2% and 22% for predicting no change", "least_change_taken_as_resolved": "4%"}, "mean coordination number": {"bar": "missed, with an error in a change of 13% (15% among films), against a bar of 10% and 69% for predicting no change", "least_change_taken_as_resolved": "17%"}}}, "atoms_in_the_cell": {"Al": 38, "Ca": 9, "N": 22, "O": 33}, "density_g_per_cm3": 3.106, "youngs_modulus_gpa": 169.823, "mean_coordination": 4.574, "mean_bond_length_angstrom": 1.992, "formation_energy_ev_per_atom": -2.448, "bulk_modulus_gpa": 130.767, "shear_modulus_gpa": 66.153, "failures": [], "structure_from_the_learned_potential": {"cubic_cell_side_angstrom": 10.598, "positions_angstrom": {"Al": [[0.218, 5.955, 8.431], [0.912, 2.76, 8.506], [8.495, 3.483, 5.324], [9.572, 9.799, 1.412], [5.275, 10.562, 9.533], [6.685, 8.921, 2.833], [1.317, 8.742, 2.208], [3.568, 6.388, 7.097], [1.766, 7.301, 10.367], [7.065, 1.633, 7.626], [2.521, 8.757, 5.193], [7.923, 9.399, 8.773], [1.564, 0.672, 6.17], [0.774, 3.912, 3.733], [2.866, 4.923, 9.222], [2.634, 6.02, 1.963], [3.027, 2.381, 4.77], [6.238, 3.126, 3.31], [7.278, 0.823, 1.335], [9.544, 2.012, 2.485], [5.422, 7.307, 9.173], [7.632, 6.166, 4.327], [4.394, 8.23, 1.009], [7.985, 6.487, 7.323], [3.263, 9.306, 8.111], [7.802, 0.832, 4.113], [8.637, 3.922, 8.573], [5.652, 5.853, 2.111], [3.979, 4.714, 4.498], [3.843, 2.061, 7.914], [0.363, 10.492, 3.86], [9.378, 1.304, 10.004], [9.518, 0.741, 6.681], [5.99, 4.197, 6.528], [10.022, 6.389, 2.589], [1.752, 1.335, 2.42], [7.962, 3.975, 1.053], [4.848, 0.621, 1.959]], "Ca": [[5.531, 3.868, 9.98], [8.861, 8.679, 5.297], [0.157, 9.014, 8.274], [8.388, 6.979, 0.125], [2.081, 0.489, 10.289], [5.156, 7.477, 4.983], [0.459, 4.06, 0.47], [5.201, 0.544, 5.287], [0.656, 6.027, 5.515]], "N": [[6.308, 4.153, 1.761], [9.233, 10.037, 10.075], [9.297, 0.271, 3.119], [8.542, 2.129, 0.905], [0.447, 1.425, 7.376], [7.276, 7.574, 8.748], [10.414, 4.259, 8.717], [4.059, 5.8, 3.038], [4.673, 5.369, 6.076], [7.985, 1.593, 5.941], [2.247, 5.528, 0.207], [0.599, 2.773, 2.379], [6.748, 7.09, 3.022], [4.698, 2.968, 4.357], [2.727, 3.172, 8.84], [6.318, 1.225, 2.916], [5.593, 2.703, 7.658], [7.815, 4.589, 7.073], [2.611, 7.857, 1.378], [1.817, 1.047, 4.268], [3.786, 0.363, 8.663], [0.848, 10.414, 1.761]], "O": [[8.849, 9.776, 7.33], [8.439, 2.108, 8.668], [0.067, 7.091, 9.783], [5.052, 9.412, 2.145], [2.647, 7.093, 5.675], [5.758, 0.882, 0.363], [4.342, 7.938, 7.684], [6.66, 0.04, 8.45], [9.356, 6.614, 4.173], [3.287, 1.241, 1.584], [10.202, 8.006, 1.82], [2.123, 8.739, 9.353], [2.256, 4.019, 4.709], [7.317, 7.091, 5.813], [7.737, 4.566, 9.979], [1.019, 5.631, 2.919], [5.393, 6.794, 0.562], [9.206, 5.225, 1.543], [4.921, 8.894, 10.031], [8.327, 2.693, 3.616], [4.06, 9.387, 4.81], [10.458, 10.334, 5.532], [1.986, 5.981, 7.976], [1.191, 8.778, 3.982], [10.147, 4.07, 4.983], [4.483, 5.703, 8.867], [7.049, 9.73, 4.411], [7.036, 4.468, 4.632], [9.843, 6.864, 7.208], [2.081, 9.584, 6.736], [0.413, 1.948, 10.068], [3.177, 1.586, 6.334], [7.671, 9.609, 1.508]]}}, "structure_relaxed_by_dft": {"cubic_cell_side_angstrom": 10.591, "positions_angstrom": {"Al": [[0.206, 5.967, 8.438], [0.911, 2.763, 8.504], [8.483, 3.478, 5.319], [9.576, 9.778, 1.407], [5.274, 10.548, 9.524], [6.689, 8.9, 2.841], [1.326, 8.725, 2.212], [3.561, 6.378, 7.088], [1.757, 7.307, 10.362], [7.055, 1.629, 7.626], [2.519, 8.755, 5.188], [7.92, 9.393, 8.77], [1.545, 0.677, 6.155], [0.775, 3.915, 3.733], [2.851, 4.926, 9.213], [2.629, 6.01, 1.959], [3.017, 2.383, 4.775], [6.247, 3.113, 3.305], [7.302, 0.799, 1.332], [9.539, 2.018, 2.475], [5.415, 7.307, 9.154], [7.632, 6.153, 4.331], [4.407, 8.212, 1.012], [7.978, 6.49, 7.324], [3.257, 9.309, 8.085], [7.804, 0.823, 4.11], [8.623, 3.923, 8.565], [5.65, 5.838, 2.109], [3.989, 4.699, 4.485], [3.838, 2.065, 7.904], [0.36, 10.488, 3.83], [9.373, 1.315, 9.986], [9.505, 0.751, 6.682], [5.992, 4.209, 6.537], [10.017, 6.382, 2.582], [1.766, 1.338, 2.417], [7.95, 3.969, 1.038], [4.864, 0.605, 1.961]], "Ca": [[5.502, 3.864, 9.985], [8.883, 8.663, 5.313], [0.157, 9.008, 8.277], [8.229, 7.002, 0.218], [2.083, 0.486, 10.283], [5.156, 7.485, 4.997], [0.45, 4.064, 0.476], [5.2, 0.566, 5.295], [0.662, 6.018, 5.527]], "N": [[6.301, 4.144, 1.756], [9.223, 10.05, 10.077], [9.281, 0.269, 3.082], [8.541, 2.142, 0.894], [0.443, 1.421, 7.385], [7.271, 7.575, 8.742], [10.403, 4.259, 8.716], [4.059, 5.787, 3.025], [4.672, 5.367, 6.062], [7.969, 1.596, 5.934], [2.231, 5.532, 0.202], [0.605, 2.769, 2.377], [6.753, 7.068, 3.012], [4.692, 2.941, 4.336], [2.725, 3.169, 8.843], [6.327, 1.209, 2.917], [5.587, 2.705, 7.645], [7.813, 4.595, 7.062], [2.623, 7.845, 1.376], [1.815, 1.051, 4.26], [3.791, 0.369, 8.645], [0.859, 10.404, 1.775]], "O": [[8.852, 9.772, 7.327], [8.432, 2.111, 8.654], [0.065, 7.111, 9.773], [5.058, 9.391, 2.153], [2.644, 7.092, 5.67], [5.775, 0.857, 0.366], [4.335, 7.935, 7.672], [6.655, 0.037, 8.436], [9.356, 6.606, 4.17], [3.3, 1.223, 1.581], [10.207, 8.0, 1.823], [2.129, 8.742, 9.345], [2.259, 4.022, 4.702], [7.318, 7.09, 5.81], [7.713, 4.561, 9.963], [1.017, 5.62, 2.907], [5.425, 6.781, 0.551], [9.187, 5.224, 1.537], [4.916, 8.884, 10.024], [8.322, 2.681, 3.613], [4.067, 9.396, 4.834], [10.441, 10.367, 5.505], [1.972, 5.97, 7.958], [1.191, 8.776, 3.984], [10.138, 4.065, 4.982], [4.469, 5.708, 8.854], [7.064, 9.709, 4.412], [7.025, 4.458, 4.625], [9.831, 6.863, 7.198], [2.067, 9.584, 6.724], [0.417, 1.952, 10.068], [3.158, 1.595, 6.333], [7.679, 9.554, 1.509]]}}, "run_times": ["melt and quench on the learned potential PET-MAD-S 1.6, 5 runs (95 to 102 atoms): 3,062 to 7,076 s each on 4 vCPUs (AMD EPYC, Intel Xeon).", "r²SCAN+rVV10 relaxation in VASP, 6 runs (95 to 102 atoms): 179 to 1,057 s each on 16 vCPUs (AMD EPYC, Intel Xeon).", "r²SCAN response to a field in VASP, 4 runs (95 to 102 atoms): 567 to 929 s each on 16 vCPUs (AMD EPYC, Intel Xeon).", "r²SCAN+rVV10 force constants in VASP, 4 runs (95 to 102 atoms): 423 to 552 s each on 16 vCPUs (AMD EPYC, Intel Xeon).", "r²SCAN+rVV10 elastic constants in VASP, 6 runs (95 to 102 atoms): 570 to 1,006 s each on 16 vCPUs (AMD EPYC, Intel Xeon).", "HSE06 levels in VASP, 4 runs (95 to 102 atoms): 80 to 241 s each on 16 vCPUs (AMD EPYC, Intel Xeon).", "r²SCAN optical spectrum in VASP, 4 runs (95 to 102 atoms): 346 to 671 s each on 16 vCPUs (AMD EPYC, Intel Xeon).", "melt and quench on the learned potential PET-MAD-S 1.6 (with VASP's single points, to correct its pressure) (102 atoms): 5,071 s on 4 vCPUs (AMD EPYC)."]}